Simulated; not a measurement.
{"formula": "Li2BaTiSe4", "space_group": "I-42m", "property": "electric field gradients and quadrupole couplings", "method": {"name": "r²SCAN+rVV10", "program": "dft", "known_error": "In our tests on 74 crystals, 83 quadrupole couplings of various elements lay typically 10% from the measured ones, and within 25% four times in five, though small ones can be far off."}, "notes": ["The gradients are for atoms at rest. Vzz is the tensor's principal value of largest size. A coupling is the size of eQVzz/h, for the isotope's tabulated quadrupole moment Q (Stone, IAEA, INDC(NDS)-0833, 2021).", "The remaining notes are on the crystal's structure and ground state.", "The gap in r²SCAN+rVV10 is typically 20 to 30% too narrow, by our tests."], "structure": {"cell": {"a": 7.01, "c": 8.417}, "sites": [["Li", "4d", 0, 0.5, 0.25], ["Ba", "2a", 0, 0, 0], ["Ti", "2b", 0, 0, 0.5], ["Se", "8i", 0.1966, 0.1966, 0.3359]], "relaxed_in": "r²SCAN+rVV10", "starting_structure": "a calculated one from the Alexandria database"}, "values": {"sites": {"Li": {"Vzz_1e21_V_per_m2": 0.164, "asymmetry": 0.0, "isotope": "7Li", "quadrupole_coupling_size_MHz": 0.159, "highest_NQR_line_MHz": 0.079}, "Ba": {"Vzz_1e21_V_per_m2": -2.42, "asymmetry": 0.0, "isotope": "137Ba", "quadrupole_coupling_size_MHz": 13.8, "highest_NQR_line_MHz": 6.89}, "Ti": {"Vzz_1e21_V_per_m2": -0.31, "asymmetry": 0.0, "Vzz_axis": "along c", "isotope": "49Ti", "quadrupole_coupling_size_MHz": 1.84, "highest_NQR_line_MHz": 0.393}, "Se": {"Vzz_1e21_V_per_m2": 0.88, "asymmetry": 0.77}}}, "ground_state": {"method": "r²SCAN+rVV10", "program": "dft", "energy_above_hull_meV_per_atom": 34, "magnetic_order": "none"}, "run_times": {"this_property": ["r²SCAN+rVV10 single point with electric field gradients (8 atoms, 192 k-points): 27 s on 4 vCPUs (Intel Xeon)."]}}